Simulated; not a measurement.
{"formula": "MnTa2S6", "space_group": "P-1", "property": "Bader charges", "method": {"name": "r²SCAN+rVV10, with Bader's analysis of the density", "program": "our DFT code", "known_error": "In our tests on over 100 crystals, our DFT code's and VASP's mean charges of an element differed by 0.01 e in the median, and by about 0.3 e at most, in perchlorates, where our DFT code's match a calculation with all the electrons."}, "notes": ["A Bader charge is not an oxidation state: in a salt it's usually smaller, and in an alloy it also counts how the atoms share the space.", "Our own script averages the atoms' charges, and gives any maximum of the density on a bond between two like atoms of a non-metal or metalloid to those atoms.", "The values leave out spin–orbit coupling.", "The remaining notes are on the crystal's structure and ground state.", "r²SCAN+rVV10 can choose the wrong magnetic order, or give one to a crystal that really has none."], "caution": "The crystal's structure or ground state is in some doubt; see the notes after the results.", "values": {"mean_charges_e": {"Mn": 1.28, "Ta": 2.17, "S": -0.94}, "mean_basin_volumes_Å3": {"Mn": 10.7, "Ta": 11.9, "S": 26.0}}, "structure": {"cell": {"a": 3.447, "b": 7.203, "c": 8.105, "alpha": 75.71, "beta": 77.91, "gamma": 89.57}, "sites": [["Mn", "1a", 0, 0, 0], ["Ta", "2i", 0.3813, 0.675, 0.3079], ["S", "2i", 0.1674, 0.5778, 0.655], ["S", "2i", 0.1711, 0.0982, 0.657], ["S", "2i", 0.4981, 0.7482, 0.0084]], "relaxed_in": "r²SCAN+rVV10", "starting_structure": "a calculated one from the Alexandria database"}, "ground_state": {"method": "r²SCAN+rVV10", "program": "our DFT code", "energy_above_hull_meV_per_atom": 31, "magnetic_order": "antiferromagnetic"}, "notes_on_the_results": {"notes": ["The remaining notes are on the crystal's structure and ground state.", "The crystal's relaxation began in space group C2/m with 9 atoms in the primitive cell, and didn't keep that symmetry.", "Calculated moments can open a gap as narrow as this crystal's in one that is really a metal, as r²SCAN's do in TaSe₂, though a real gap may also be wider."]}, "run_times": {"this_property": ["Our DFT code, r²SCAN+rVV10 single point with Bader charges (18 atoms, 120 k-points, spin-polarised): 42 s on 16 vCPUs (AMD EPYC)."]}}